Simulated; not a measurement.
{"material": "amorphous La₅₃Al₃₄Ta₁₃ oxide", "family": "amorphous high-κ oxides", "design": {"base": "La", "second": "Al", "second_percent": 34, "third": "Ta", "third_percent": 13, "fourth": null, "fourth_percent": 0, "nitrogen": 0}, "nominal_atomic_percent": {"Al": 12.93, "La": 20.15, "O": 61.98, "Ta": 4.94}, "method": "One cell of this glass, which learned potentials quenched from the melt and DFT then relaxed. One cell's values scatter about the glass's. Springs kept the hot anions from pairing. So fast a quench leaves more disorder than a real glass has, and the composition may really crystallise or unmix. VASP then calculated the cells in r²SCAN+rVV10 at one k-point, without spin. A cell counts as relaxed if no force is over 0.15 eV/Å. A learned potential proposes how the ions follow a strain or a field, and directions in which it slides are pinned. That can leave one cell's modulus a fifth too high. The moduli are Voigt's averages, an upper bound. Neighbours are counted within 1.32 times the cation's usual distance to its three nearest anions, and their means are over the cations. The mean bond length averages each kind of bond's median. The formation energy is from the elements' crystals and molecules, whose runs had their own cutoff and k-meshes, with no correction. The electrons' responses are plain r²SCAN's. The spectrum is of independent electrons on a finer mesh, with the empty bands raised by HSE06's shift. Tauc's line is fitted where α is 30,000 to 200,000 per cm, and no gap is given where it ends well below the cells' lowest transitions. The index is at 633 nm, from ε∞ in a finite field, with that spectrum's dispersion.", "check_against_measurements": {"summary": "Against measurements on dense films and bulk glasses of oxides and oxynitrides, this method's mean error, and its root-mean-square error in a change, were: density 1% low and 5% (45 cases); Young's modulus 18% low and 21% (29 cases); index 1% high and 3% (34 cases); dielectric constant κ 3% low and 37% (76 cases); Tauc gap 13% low and 23% (31 cases, and 1 with no value). Over amorphous materials of all sorts, they were 1% high and 2% for 50 bond lengths, and 1% high and 13% for 53 coordination numbers. No formation energy or thermal conductivity was compared.", "properties": {"density": {"bar": "met", "least_change_taken_as_resolved": "12%"}, "Young's modulus": {"bar": "missed, with an error in a change of 21% (23% among films), against a bar of 11% and 64% for predicting no change", "least_change_taken_as_resolved": "26%"}, "refractive index": {"bar": "missed, with an error in a change of 4.1% among films, against a bar of 3.5% and 19% for predicting no change", "least_change_taken_as_resolved": "7%"}, "dielectric constant κ": {"bar": "missed, with an error in a change of 37% (45% among films), against a bar of 15% and 90% for predicting no change", "least_change_taken_as_resolved": "57%"}, "Tauc gap": {"bar": "missed, with an error in a change of 23%, against a bar of 9% and 39% for predicting no change", "least_change_taken_as_resolved": "26%"}, "mean bond length": {"bar": "missed, with an error in a change of 2.7% among films, against a bar of 2% and 22% for predicting no change", "least_change_taken_as_resolved": "4%"}, "mean coordination number": {"bar": "missed, with an error in a change of 13% (15% among films), against a bar of 10% and 69% for predicting no change", "least_change_taken_as_resolved": "17%"}}}, "known_limit": "In the comparison with measurements, five of nine films with much La or Zr had a calculated κ of 1.6 to 1.8 times the measured one, though two of LaLuO₃ had a third too little. So a rise in κ that comes from adding either may not be real.", "atoms_in_the_cell": {"Al": 13, "La": 20, "O": 62, "Ta": 5}, "density_g_per_cm3": 5.882, "mean_coordination": 5.921, "mean_bond_length_angstrom": 2.267, "formation_energy_ev_per_atom": -3.479, "failures": ["It gave no elastic constants. They came out unstable, which this method's noise can cause."], "structure_from_the_learned_potential": {"cubic_cell_side_angstrom": 11.253, "positions_angstrom": {"Al": [[6.402, 7.808, 1.122], [4.272, 10.001, 1.354], [6.358, 9.148, 3.349], [1.154, 1.003, 6.887], [9.278, 2.97, 6.54], [8.903, 3.522, 9.632], [6.826, 5.263, 0.271], [0.714, 6.545, 0.524], [8.078, 9.107, 5.906], [10.752, 4.165, 1.093], [4.31, 0.709, 8.053], [5.65, 0.86, 2.883], [6.225, 2.007, 6.884]], "La": [[0.821, 4.34, 7.673], [10.67, 1.223, 0.035], [4.584, 4.327, 1.914], [1.81, 6.31, 3.827], [0.221, 9.261, 5.71], [2.359, 1.513, 2.021], [5.92, 6.127, 5.241], [5.34, 4.5, 8.587], [6.74, 1.193, 10.843], [9.08, 11.111, 3.125], [1.689, 10.111, 9.327], [9.22, 0.061, 7.969], [9.27, 6.441, 9.519], [1.219, 9.487, 1.832], [8.918, 9.361, 11.158], [3.551, 10.196, 5.007], [9.15, 7.084, 2.687], [0.131, 2.418, 4.391], [3.69, 3.208, 5.257], [3.747, 7.244, 10.701]], "O": [[1.459, 0.18, 0.25], [2.415, 9.181, 6.826], [5.855, 6.238, 1.68], [3.184, 9.377, 0.132], [7.549, 8.876, 2.044], [1.743, 2.723, 6.355], [9.142, 10.429, 5.392], [1.935, 3.528, 3.547], [7.005, 9.655, 7.171], [10.489, 10.541, 9.984], [7.412, 10.661, 9.702], [7.93, 1.851, 7.021], [3.175, 10.639, 2.634], [10.192, 9.134, 2.338], [8.867, 2.744, 4.711], [1.482, 0.318, 5.228], [9.972, 4.289, 10.812], [10.49, 4.407, 5.771], [2.564, 0.704, 8.052], [2.044, 7.184, 1.453], [1.558, 5.355, 10.769], [11.181, 0.734, 2.631], [10.578, 6.871, 4.537], [5.502, 1.995, 8.597], [9.734, 3.281, 2.216], [5.87, 8.579, 10.887], [8.775, 1.829, 9.839], [4.111, 5.227, 3.979], [7.953, 8.19, 9.219], [8.629, 0.216, 0.872], [10.646, 1.802, 6.721], [7.975, 5.839, 6.539], [5.07, 8.662, 2.236], [4.395, 8.009, 5.585], [4.812, 10.513, 8.897], [5.936, 10.719, 3.917], [7.491, 4.563, 9.936], [7.201, 1.676, 2.902], [2.441, 7.592, 8.887], [7.753, 5.119, 3.678], [0.257, 10.765, 7.529], [3.479, 2.793, 0.305], [5.04, 7.733, 8.426], [5.828, 3.59, 6.257], [1.896, 6.428, 6.205], [4.487, 2.128, 3.222], [4.286, 5.692, 6.941], [0.872, 3.114, 0.885], [10.844, 7.608, 10.989], [9.482, 3.948, 8.064], [11.061, 5.713, 1.816], [5.108, 5.171, 10.834], [0.811, 2.618, 9.513], [4.86, 0.951, 6.352], [3.034, 4.034, 8.934], [6.974, 3.802, 1.367], [10.794, 6.34, 7.713], [9.4, 8.139, 6.532], [7.237, 8.24, 4.587], [7.919, 6.735, 0.436], [1.707, 8.641, 4.008], [5.321, 0.186, 1.25]], "Ta": [[3.272, 7.42, 7.11], [8.079, 3.388, 3.074], [9.748, 6.203, 6.165], [2.1, 3.531, 10.488], [6.251, 9.16, 8.896]]}}, "structure_relaxed_by_dft": {"cubic_cell_side_angstrom": 11.237, "positions_angstrom": {"Al": [[6.382, 7.789, 1.119], [4.266, 9.965, 1.34], [6.341, 9.125, 3.353], [1.15, 1.006, 6.893], [9.272, 2.959, 6.505], [8.906, 3.534, 9.598], [6.83, 5.258, 0.267], [0.718, 6.539, 0.556], [8.056, 9.069, 5.909], [10.744, 4.161, 1.092], [4.297, 0.713, 8.051], [5.634, 0.842, 2.882], [6.216, 2.001, 6.863]], "La": [[0.827, 4.338, 7.664], [10.667, 1.24, 0.04], [4.58, 4.33, 1.912], [1.809, 6.292, 3.822], [0.208, 9.185, 5.748], [2.393, 1.511, 1.982], [5.904, 6.134, 5.202], [5.364, 4.538, 8.546], [6.76, 1.23, 10.874], [9.067, 11.128, 3.154], [1.715, 10.109, 9.341], [9.196, 0.049, 7.954], [9.276, 6.451, 9.514], [1.193, 9.484, 1.851], [8.887, 9.369, 11.152], [3.536, 10.201, 5.011], [9.121, 7.079, 2.687], [0.156, 2.4, 4.384], [3.689, 3.207, 5.25], [3.705, 7.211, 10.675]], "O": [[1.498, 0.215, 0.222], [2.413, 9.168, 6.823], [5.879, 6.214, 1.713], [3.153, 9.351, 0.132], [7.522, 8.869, 2.037], [1.743, 2.732, 6.345], [9.126, 10.387, 5.397], [1.943, 3.523, 3.525], [6.967, 9.617, 7.162], [10.483, 10.528, 10.002], [7.356, 10.645, 9.694], [7.925, 1.847, 6.998], [3.182, 10.62, 2.629], [10.164, 9.131, 2.381], [8.895, 2.653, 4.657], [1.511, 0.344, 5.229], [9.976, 4.306, 10.781], [10.433, 4.38, 5.735], [2.55, 0.729, 8.062], [2.046, 7.174, 1.497], [1.59, 5.373, 10.787], [11.199, 0.709, 2.616], [10.518, 6.859, 4.562], [5.493, 1.997, 8.586], [9.72, 3.226, 2.161], [5.824, 8.553, 10.871], [8.777, 1.839, 9.812], [4.091, 5.231, 3.945], [7.914, 8.167, 9.214], [8.618, 0.245, 0.883], [10.644, 1.803, 6.733], [7.891, 5.85, 6.557], [5.059, 8.636, 2.234], [4.404, 8.019, 5.57], [4.747, 10.461, 8.854], [5.922, 10.695, 3.925], [7.494, 4.575, 9.912], [7.177, 1.656, 2.88], [2.419, 7.585, 8.864], [7.766, 5.089, 3.669], [0.244, 10.748, 7.521], [3.518, 2.786, 0.268], [5.016, 7.67, 8.414], [5.84, 3.582, 6.212], [1.902, 6.413, 6.196], [4.487, 2.123, 3.226], [4.292, 5.673, 6.88], [0.897, 3.129, 0.867], [10.831, 7.609, 11.013], [9.459, 3.973, 8.021], [11.04, 5.699, 1.838], [5.124, 5.209, 10.803], [0.823, 2.634, 9.478], [4.835, 0.952, 6.342], [3.036, 4.116, 8.912], [6.978, 3.77, 1.33], [10.782, 6.332, 7.694], [9.36, 8.11, 6.579], [7.251, 8.211, 4.566], [7.907, 6.735, 0.434], [1.676, 8.637, 4.017], [5.309, 0.174, 1.246]], "Ta": [[3.286, 7.413, 7.1], [8.076, 3.355, 3.049], [9.684, 6.163, 6.175], [2.117, 3.543, 10.466], [6.217, 9.136, 8.893]]}}, "run_times": ["melt and quench on the learned potential PET-MAD-S 1.6 (with VASP's single points, to correct its pressure), 6 runs (100 atoms): 7,622 to 12,907 s each on 4 vCPUs (AMD EPYC).", "r²SCAN+rVV10 relaxation in VASP, 6 runs (100 atoms): 315 to 1,839 s each on 16 vCPUs (AMD EPYC, Intel Xeon).", "r²SCAN response to a field in VASP, 4 runs (100 atoms): 1,357 to 3,608 s each on 16 vCPUs (AMD EPYC, Intel Xeon).", "r²SCAN+rVV10 force constants in VASP, 4 runs (100 atoms): 641 to 1,979 s each on 16 vCPUs (AMD EPYC, Intel Xeon).", "r²SCAN+rVV10 elastic constants in VASP, 5 runs (100 atoms): 1,495 to 2,556 s each on 16 vCPUs (AMD EPYC, Intel Xeon).", "HSE06 levels in VASP, 4 runs (100 atoms): 283 to 1,109 s each on 16 vCPUs (AMD EPYC, Intel Xeon).", "r²SCAN optical spectrum in VASP, 4 runs (100 atoms): 872 to 987 s each on 16 vCPUs (AMD EPYC, Intel Xeon).", "r²SCAN+rVV10 elastic constants in VASP, with no result: 1,676 s on 16 vCPUs (AMD EPYC)."]}